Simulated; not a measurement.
{"material": "monolayer BiOI on Ag(110)", "family": "contacts to monolayer semiconductors", "design": {"channel": "BiOI", "contact": "Ag", "face": "(110)"}, "system": "monolayer BiOI on Ag(110)", "channel": "BiOI", "contact": "Ag", "contact_structure": "fcc", "contact_face": "(110)", "method": "One unstrained sheet on a slab of the contact, relaxed in r²SCAN+rVV10 by our DFT code, with 0.1 eV of Gaussian smearing, from a structure that the learned potential PET-MAD had chosen and relaxed. The Fermi level and the electrostatic potential are from r²SCAN+rVV10 single points in our DFT code. The work of separation is from r²SCAN+rVV10 single points on the whole and its two parts, in our DFT code. The free sheet's HSE06 band edges, from our DFT code, with spin–orbit shifts from HSE06 runs with and without the coupling in our DFT code, are placed by the electrostatic potential at the sheet's innermost atoms. The values are the cells' weighted mean. The sheet can shift the work function even of this contact's underside, so that is taken from a single point on each bare slab, with the contact's atoms left in place, in r²SCAN+rVV10 in our DFT code. The change in the vacuum level is counted from that bare underside too, so it includes any change that the sheet makes by moving the contact's top atoms. The check against measurements used spin–orbit shifts from r²SCAN+rVV10 in VASP, and wasn't repeated with the shifts that are used here.", "check_against_measurements": {"summary": "Against published spectra of 18 monolayers on clean conductors (such as those of Bruix et al.), hole barriers were 0.20 eV off (root mean square, and 0.64 at worst), and the change from one channel to another 0.13 eV off, while three monolayer transistors' electron barriers (Xing et al. and Liu et al.) were 0.16 to 0.63 eV under the calculated ones. The change from one contact to another is much less sure: in those spectra it was 0.23 eV off, no better than predicting no change (0.20), and in devices, mostly of thicker flakes that were calculated as one sheet, it was 0.34 eV off against 0.42, a gain that rests on one laboratory's series, with only 5 of 14 large calculated changes measured at half their size or more. One more measured contact gave no result, as its relaxation didn't settle. A later comparison, with one spectrum each of MoSSe, WSSe, PtTe₂, phosphorene, arsenene and PbI₂ (such as that of Sakano et al.), was worse: their hole barriers were 0.38 eV off (0.73 for phosphorene), and a change of channel 0.41 eV, against 0.73 for predicting none. Beyond those, only the dichalcogenides of Mo and W, PtSe₂, InSe and GaSe were compared. The other properties, the metallic compounds and most of the other contacts weren't.", "properties": {"electron barrier": {"bar": "missed, with an error of 0.23 eV in a change of contact in spectra, against 0.20 for predicting no change, though it met the bar in devices and, over all the spectra, for a change of channel", "least_change_taken_as_resolved": "0.45 eV"}, "hole barrier": {"bar": "missed, with an error of 0.23 eV in a change of contact in spectra, against 0.20 for predicting no change, though it met the bar in devices and, over all the spectra, for a change of channel", "least_change_taken_as_resolved": "0.45 eV"}}, "failed": {"a barrier's change between two contacts, against spectra": "an error in a change of 0.23 eV, against a bar of 0.40 and 0.20 for predicting no change, though it beat that against devices"}}, "limits": "This is an ideal, clean and static contact to an undoped sheet, unlike a metal that is evaporated straight onto one. The free sheet's edges are moved rigidly, which leaves out the contact's screening of the gap and the mixing of their states. Barriers read from transistors can be far lower. Only pure Fe, Co and Ni have spin, and no charge density wave is looked for, though a contact's free top layer can relax into one. A thin slab's work function and the change in its vacuum level swing with its thickness, and the sheet can settle differently on each slab. Here the two slabs' changes are 0.07 eV apart (1.6% of the work function).", "caution": "Some of these results are doubtful; see the notes after them.", "definitions": "The electron barrier is the sheet's conduction edge less the Fermi level, and the hole barrier the Fermi level less its valence edge. The spacing is between the two facing planes of atoms. The work of separation parts the two without letting either relax.", "free_sheet": {"structure": "matlockite type", "lattice_A": [3.984, 3.984], "ionisation_energy_eV": 6.767, "electron_affinity_eV": 4.824}, "values": {"electron_barrier_eV": -0.736, "hole_barrier_eV": 2.679, "work_function_of_slab_underside_eV": 4.219, "vacuum_level_change_on_adding_sheet_eV": -0.092, "rigid_work_of_separation_J_per_m2": 0.518, "spacing_between_outer_planes_A": 2.653}, "cells": [{"contact_thickness": "6 planes", "contact_strains": [0.0367, -0.0226], "area_A2": 47.63, "weight": 0.5, "values": {"electron_barrier_eV": -0.774, "hole_barrier_eV": 2.717, "work_function_of_slab_underside_eV": 4.208, "vacuum_level_change_on_adding_sheet_eV": -0.126, "rigid_work_of_separation_J_per_m2": 0.532, "spacing_between_outer_planes_A": 2.621}, "largest_force_eV_per_A": 0.037, "structure_from_learned_potential": {"cell_A": [[3.984, 3.984, 0.0], [-7.969, 3.984, 0.0], [0.0, 0.0, 29.898]], "symbols": ["Bi", "I", "Bi", "O", "O", "I", "Bi", "I", "Bi", "O", "O", "I", "Bi", "I", "Bi", "O", "O", "I", "Ag", "Ag", "Ag", "Ag", "Ag", "Ag", "Ag", "Ag", "Ag", "Ag", "Ag", "Ag", "Ag", "Ag", "Ag", "Ag", "Ag", "Ag", "Ag", "Ag", "Ag", "Ag", "Ag", "Ag"], "positions_A": [[-6.992, 8.999, 21.045], [-5.003, 10.99, 22.898], [-5.016, 11.004, 18.61], [-6.994, 10.99, 19.794], [-5.004, 9.0, 19.788], [-6.986, 8.991, 16.604], [-3.014, 5.021, 21.046], [-1.02, 7.008, 22.897], [-1.009, 6.998, 18.613], [-3.009, 7.006, 19.793], [-1.018, 5.012, 19.792], [-3.0, 5.011, 16.609], [-3.012, 9.004, 21.039], [-1.019, 10.991, 22.896], [-1.019, 10.992, 18.625], [-3.009, 10.993, 19.789], [-1.016, 9.0, 19.79], [-2.999, 8.992, 16.676], [-0.015, -0.018, 14.018], [-2.993, 2.998, 14.071], [1.993, 1.996, 14.02], [-0.998, 4.987, 14.064], [-3.485, 5.472, 12.692], [1.486, 4.486, 12.697], [-5.472, 3.476, 12.708], [-0.513, 2.5, 12.713], [-2.988, 2.988, 11.226], [-5.977, 5.977, 11.226], [-0.996, 4.981, 11.226], [-7.969, 3.984, 11.226], [1.494, 4.482, 9.81], [-5.479, 3.486, 9.81], [-0.498, 2.49, 9.81], [-3.486, 5.479, 9.81], [1.992, 1.992, 8.299], [-0.996, 4.981, 8.299], [0.0, 0.0, 8.299], [-2.988, 2.988, 8.299], [-5.479, 3.486, 7.0], [-0.498, 2.49, 7.0], [-3.486, 5.479, 7.0], [1.494, 4.482, 7.0]]}, "structure_after_dft": {"cell_A": [[3.984, 3.984, 0.0], [-7.969, 3.984, 0.0], [0.0, 0.0, 29.898]], "symbols": ["Bi", "I", "Bi", "O", "O", "I", "Bi", "I", "Bi", "O", "O", "I", "Bi", "I", "Bi", "O", "O", "I", "Ag", "Ag", "Ag", "Ag", "Ag", "Ag", "Ag", "Ag", "Ag", "Ag", "Ag", "Ag", "Ag", "Ag", "Ag", "Ag", "Ag", "Ag", "Ag", "Ag", "Ag", "Ag", "Ag", "Ag"], "positions_A": [[-6.988, 8.994, 21.002], [-5.0, 10.991, 22.837], [-5.01, 11.001, 18.567], [-6.99, 10.991, 19.761], [-4.998, 8.999, 19.759], [-6.99, 9.001, 16.612], [-3.01, 5.019, 21.003], [-1.013, 7.005, 22.836], [-1.004, 6.999, 18.567], [-3.006, 7.007, 19.759], [-1.014, 5.014, 19.761], [-3.003, 5.01, 16.614], [-3.007, 8.999, 20.998], [-1.014, 10.99, 22.833], [-1.014, 10.991, 18.572], [-3.006, 10.99, 19.759], [-1.014, 8.999, 19.76], [-3.003, 8.994, 16.637], [-0.013, -0.012, 13.991], [-2.998, 2.983, 14.009], [1.994, 1.998, 13.989], [-1.007, 4.976, 14.013], [-3.493, 5.476, 12.7], [1.489, 4.478, 12.701], [-5.478, 3.476, 12.705], [-0.511, 2.494, 12.707], [-2.988, 2.988, 11.236], [-5.977, 5.977, 11.236], [-0.996, 4.981, 11.236], [-7.969, 3.984, 11.236], [1.494, 4.482, 9.848], [-5.479, 3.486, 9.848], [-0.498, 2.49, 9.848], [-3.486, 5.479, 9.848], [1.992, 1.992, 8.361], [-0.996, 4.981, 8.361], [0.0, 0.0, 8.361], [-2.988, 2.988, 8.361], [-5.479, 3.486, 7.082], [-0.498, 2.49, 7.082], [-3.486, 5.479, 7.082], [1.494, 4.482, 7.082]]}}, {"contact_thickness": "7 planes", "contact_strains": [0.0367, -0.0226], "area_A2": 47.63, "weight": 0.5, "values": {"electron_barrier_eV": -0.697, "hole_barrier_eV": 2.64, "work_function_of_slab_underside_eV": 4.23, "vacuum_level_change_on_adding_sheet_eV": -0.058, "rigid_work_of_separation_J_per_m2": 0.505, "spacing_between_outer_planes_A": 2.685}, "largest_force_eV_per_A": 0.008, "structure_from_learned_potential": {"cell_A": [[3.984, 3.984, 0.0], [-7.969, 3.984, 0.0], [0.0, 0.0, 31.32]], "symbols": ["Bi", "I", "Bi", "O", "O", "I", "Bi", "I", "Bi", "O", "O", "I", "Bi", "I", "Bi", "O", "O", "I", "Ag", "Ag", "Ag", "Ag", "Ag", "Ag", "Ag", "Ag", "Ag", "Ag", "Ag", "Ag", "Ag", "Ag", "Ag", "Ag", "Ag", "Ag", "Ag", "Ag", "Ag", "Ag", "Ag", "Ag", "Ag", "Ag", "Ag", "Ag"], "positions_A": [[-2.018, 7.943, 22.462], [-0.029, 9.93, 24.315], [-0.043, 9.949, 20.028], [-2.021, 9.933, 21.209], [-0.029, 7.944, 21.206], [-2.012, 7.946, 18.022], [1.959, 3.966, 22.462], [3.955, 5.946, 24.315], [3.966, 5.94, 20.027], [1.965, 5.949, 21.208], [3.956, 3.957, 21.208], [1.968, 3.965, 18.027], [1.964, 7.947, 22.456], [3.956, 9.93, 24.32], [3.955, 9.937, 20.041], [1.966, 9.936, 21.206], [3.957, 7.944, 21.204], [1.972, 7.947, 18.091], [-0.006, -0.005, 15.489], [-3.011, 2.969, 15.444], [1.984, 1.99, 15.491], [-0.999, 4.981, 15.447], [-3.502, 5.482, 14.13], [1.491, 4.474, 14.113], [-5.488, 3.484, 14.113], [-0.496, 2.476, 14.131], [-2.988, 2.988, 12.659], [-5.977, 5.977, 12.659], [-0.996, 4.981, 12.659], [-7.969, 3.984, 12.659], [1.494, 4.482, 11.21], [-5.479, 3.486, 11.21], [-0.498, 2.49, 11.21], [-3.486, 5.479, 11.21], [1.992, 1.992, 9.808], [-0.996, 4.981, 9.808], [0.0, 0.0, 9.808], [-2.988, 2.988, 9.808], [-5.479, 3.486, 8.285], [-0.498, 2.49, 8.285], [-3.486, 5.479, 8.285], [1.494, 4.482, 8.285], [-0.996, 4.981, 7.0], [-7.969, 3.984, 7.0], [-2.988, 2.988, 7.0], [-5.977, 5.977, 7.0]]}, "structure_after_dft": {"cell_A": [[3.984, 3.984, 0.0], [-7.969, 3.984, 0.0], [0.0, 0.0, 31.32]], "symbols": ["Bi", "I", "Bi", "O", "O", "I", "Bi", "I", "Bi", "O", "O", "I", "Bi", "I", "Bi", "O", "O", "I", "Ag", "Ag", "Ag", "Ag", "Ag", "Ag", "Ag", "Ag", "Ag", "Ag", "Ag", "Ag", "Ag", "Ag", "Ag", "Ag", "Ag", "Ag", "Ag", "Ag", "Ag", "Ag", "Ag", "Ag", "Ag", "Ag", "Ag", "Ag"], "positions_A": [[-2.016, 7.938, 22.457], [-0.029, 9.936, 24.296], [-0.038, 9.945, 20.02], [-2.02, 9.935, 21.22], [-0.029, 7.943, 21.222], [-2.021, 7.943, 18.096], [1.96, 3.963, 22.457], [3.957, 5.95, 24.296], [3.966, 5.942, 20.02], [1.964, 5.95, 21.223], [3.956, 3.958, 21.22], [1.964, 3.958, 18.095], [1.964, 7.943, 22.453], [3.956, 9.935, 24.297], [3.957, 9.936, 20.024], [1.964, 9.936, 21.222], [3.957, 7.943, 21.222], [1.965, 7.944, 18.12], [-0.0, 0.0, 15.431], [-2.997, 2.978, 15.405], [1.992, 1.992, 15.431], [-0.991, 4.986, 15.407], [-3.495, 5.486, 14.104], [1.494, 4.482, 14.094], [-5.48, 3.486, 14.094], [-0.49, 2.481, 14.104], [-2.988, 2.988, 12.636], [-5.977, 5.977, 12.636], [-0.996, 4.981, 12.636], [-7.969, 3.984, 12.636], [1.494, 4.482, 11.198], [-5.479, 3.486, 11.198], [-0.498, 2.49, 11.198], [-3.486, 5.479, 11.198], [1.992, 1.992, 9.805], [-0.996, 4.981, 9.805], [0.0, 0.0, 9.805], [-2.988, 2.988, 9.805], [-5.479, 3.486, 8.292], [-0.498, 2.49, 8.292], [-3.486, 5.479, 8.292], [1.494, 4.482, 8.292], [-0.996, 4.981, 7.016], [-7.969, 3.984, 7.016], [-2.988, 2.988, 7.016], [-5.977, 5.977, 7.016]]}}], "notes_on_the_results": {"notes": ["in the slab's own method the sheet's conduction edge lies at −0.58 eV from the Fermi level, so with 0.1 eV of smearing electrons enter that band and hold the Fermi level there; the electron barrier uses HSE06's edge with its spin–orbit shift, which lies at −0.16 eV from that one", "a negative electron barrier means that there is none, and its size is overstated, by up to 0.16 eV, since in the slab's own method, which has no spin–orbit coupling, that band begins to fill so much later", "some of the sheet's atoms lie about a bond's length from the contact's, so mixed states may lie in its gap"]}, "run_times": ["starting structure from the learned potential PET-MAD, 2 runs (42 to 46 atoms): 23 to 30 s each on 16 vCPUs (Intel Xeon).", "r²SCAN+rVV10 relaxation in our DFT code, 2 runs (42 to 46 atoms): 167 to 390 s each on 16 vCPUs (Intel Xeon).", "r²SCAN+rVV10 single point in our DFT code, 2 runs (42 to 46 atoms): 95 to 224 s each on 16 vCPUs (AMD EPYC).", "r²SCAN+rVV10 single points on the whole and its two parts in our DFT code, 2 runs (42 to 46 atoms): 145 to 191 s each on 16 vCPUs (AMD EPYC).", "single point in r²SCAN+rVV10, in our DFT code, 2 runs (24 to 28 atoms): 54 to 174 s each on 8 vCPUs (AMD EPYC, Intel Xeon).", "HSE06 run on the free sheet of BiOI for its spin–orbit shifts, without the coupling, started from r²SCAN, in our DFT code (6 atoms): 30 s on 16 vCPUs (Intel Xeon).", "HSE06 run on the free sheet of BiOI for its spin–orbit shifts, with the coupling, started from r²SCAN, in our DFT code (6 atoms): 369 s on 16 vCPUs (Intel Xeon)."]}